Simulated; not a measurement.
{"formula": "Mg2In2Ga15", "space_group": "R-3m", "property": "plasma frequency and Fermi velocity", "method": {"name": "r²SCAN", "program": "The DFT code and BoltzTraP2 26.3.1", "known_error": "In our tests on 28 metals, its plasma frequencies missed the measured ones by 13% in the median and were mostly too high, most of all in the magnets Fe and FeSn, at 1.7 and 2.6 times the measured."}, "notes": ["BoltzTraP2 interpolated the bands from 3488 irreducible k-points. The sums over the Fermi surface are at 300 K, without spin–orbit coupling. The plasma frequency is Drude's, unscreened. All electrons are taken to have one mean free path λ, which isn't calculated. Correlations that make electrons heavier are left out."], "caution": "The crystal's structure or ground state is in some doubt; see the notes after the results.", "values": {"plasma_frequency_eV": 5.73, "rms_fermi_velocity_1e5_m_per_s": 8.26, "resistivity_times_mean_free_path_1e-16_ohm_m2": 13.2, "lowest_plasma_frequency_eV": 5.49, "highest_plasma_frequency_eV": 6.19, "resistivity_times_mean_free_path_along_best_axis_1e-16_ohm_m2": 11.8, "resistivity_times_mean_free_path_along_worst_axis_1e-16_ohm_m2": 14.0}, "structure": {"cell": {"a": 9.28, "c": 15.177}, "sites": [["Mg", "6c", 0, 0, 0.1089], ["In", "6c", 0, 0, 0.391], ["Ga", "9d", 0.5, 0, 0.5], ["Ga", "18f", 0.2776, 0, 0], ["Ga", "18h", 0.1738, 0.8262, 0.4456]], "relaxed_in": "r²SCAN", "starting_structure": "a calculated one from the Alexandria database"}, "ground_state": {"method": "r²SCAN", "program": "dft", "energy_above_hull_meV_per_atom": 118, "magnetic_order": "none"}, "notes_on_the_results": {"notes": ["The plasma frequency is 5.49 eV in the ab plane and 6.19 along c, with a root mean square of 5.73. On their own k-mesh, these sums have 0.37 states per eV and atom at the Fermi level.", "The resistivity times λ is 14.0 × 10⁻¹⁶ Ω m² in the ab plane and 11.8 along c, with a harmonic mean of 13.2.", "The remaining notes are on the crystal's structure and ground state.", "The crystal's relaxation moved far from the starting structure."]}, "run_times": {"this_property": ["r²SCAN single point with band energies, 13 runs (19 atoms, 175 k-points): from 11 s (bands at 31 k-points) to 3.0 min (bands at 1,163 k-points) on 16 vCPUs, summing to 13 min.", "BoltzTraP2, band interpolation and Boltzmann transport, 5 runs (19 atoms, 11 bands): from 5 s (31 irreducible k-points) to 20 s (1,207 irreducible k-points) on 4 vCPUs (AMD EPYC), summing to 47 s.", "BoltzTraP2, band interpolation and Boltzmann transport (19 atoms, 11 bands, 3,488 irreducible k-points): 60 s on 32 vCPUs (AMD EPYC).", "Together these used 4.0 vCPU-hours."]}}